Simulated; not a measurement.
{"formula": "Mg2Rh4Zn3", "space_group": "C2/m", "property": "Bader charges", "method": {"name": "r²SCAN, with Bader's analysis of the density", "program": "our DFT code", "known_error": "In our tests on over 100 crystals, our DFT code's and VASP's mean charges of an element differed by 0.01 e in the median, and by about 0.3 e at most, in perchlorates, where our DFT code's match a calculation with all the electrons."}, "notes": ["Sites are numbered by element in the order of the structure's list, and are given only where an element's atoms differ by 0.05 e or more.", "A Bader charge is not an oxidation state: in a salt it's usually smaller, and in an alloy it also counts how the atoms share the space.", "Our own script averages the atoms' charges, and gives any maximum of the density on a bond between two like atoms of a non-metal or metalloid to those atoms.", "Electrons between the atoms, as in an electride, count as an atom's unless the density has a maximum there."], "values": {"mean_charges_e": {"Mg": 1.6, "Rh": -0.95, "Zn": 0.21}, "charges_of_unlike_sites_e": {"Rh1": -0.92, "Rh2": -0.99, "Zn1": 0.27, "Zn2": 0.17}, "mean_basin_volumes_Å3": {"Mg": 5.1, "Rh": 19.8, "Zn": 12.6}}, "structure": {"cell": {"a": 7.829, "b": 4.132, "c": 7.952, "beta": 98.35}, "sites": [["Mg", "4i", 0.313, 0, 0.7799], ["Rh", "4i", 0.0301, 0, 0.3442], ["Rh", "4i", 0.3472, 0, 0.1099], ["Zn", "2a", 0, 0, 0], ["Zn", "4i", 0.3498, 0, 0.4321]], "relaxed_in": "r²SCAN", "starting_structure": "a calculated one from the Alexandria database"}, "ground_state": {"method": "r²SCAN", "program": "our DFT code", "energy_above_hull_meV_per_atom": 67, "magnetic_order": "none"}, "run_times": {"this_property": ["Our DFT code, r²SCAN single point with Bader charges (9 atoms, 720 k-points): 13 s on 16 vCPUs (AMD EPYC)."]}}